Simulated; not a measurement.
{"formula": "K2HgReCl8", "space_group": "P2/m", "property": "orbital make-up of the electronic states", "method": {"name": "r²SCAN+rVV10, with Löwdin's projections of the states", "program": "our DFT code", "known_error": "In our tests on 61 crystals, our DFT code and VASP agreed within 0.05 eV on a centre and 1 point on a share nine times in ten, but another choice of orbitals often changes a share by 10 to 60% of itself, and typically moves a centre by 0.1 eV, or by 0.3 for an early metal's d and 0.7 for a metal's p."}, "notes": ["Our DFT code projects the states on free atoms' orbitals, made orthogonal by Löwdin's method, and our own script averages over energy, so counts and shares are approximate.", "A shell's centre is the mean energy of the middle 80% of its filled states, over all its element's atoms, and its marks are the means around their 10% and 90% points. Its count includes its share of the bonds, so a formally empty shell has one too.", "Energies are from the valence-band top, and states are counted down to −12 eV, or −17 for K 3p, Hg 5d and Cl 3p. A shell may have gaps between its marks, so its centre is a mean and needn't be a level. Weight in a distant band can pull a mark far out, and the centre too.", "The shares of the highest filled and the lowest empty state are means over any states that are degenerate with them. Those within 0.3 eV can differ, since a flatter band nearby can outweigh that state.", "The rest of the states lies in shells that aren't named, such as most elements' outer s, or in no orbital, as between the atoms. Most metals' empty p shells aren't projected on, so their neighbours' counts and shares take in part of that weight.", "These states are calculated without spin–orbit coupling, which would split Hg 5d and Re 5d.", "The remaining notes are on the crystal's structure and ground state.", "Without a U, the gap in r²SCAN+rVV10 of a compound with moments on an open d shell can be several times too narrow.", "With spin–orbit coupling a gap in r²SCAN+rVV10 is usually too narrow, so it needn't be nearer the real one than the gap without.", "The magnetic orders were compared without spin–orbit coupling, which is strong on Re, and can change which is lowest.", "r²SCAN+rVV10 can choose the wrong magnetic order, or give one to a crystal that really has none."], "values": {"filled_shells": {"K 3p": {"electrons_per_atom": 6.0, "centre_eV": -12.58, "lower_mark_eV": -12.6, "upper_mark_eV": -12.5}, "Hg 5d": {"electrons_per_atom": 9.9, "centre_eV": -6.5, "lower_mark_eV": -7.3, "upper_mark_eV": -5.1}, "Re 5d": {"electrons_per_atom": 4.9, "centre_eV": -2.97, "lower_mark_eV": -4.8, "upper_mark_eV": -0.1}, "Cl 3p": {"electrons_per_atom": 5.5, "centre_eV": -2.71, "lower_mark_eV": -4.7, "upper_mark_eV": -1.4}}, "shares_within_0.3_eV_of_the_valence_band_top_percent": {"Re 5d": 53, "Cl 3p": 44, "Hg 5d": 1, "the rest": 2}, "shares_within_0.3_eV_of_the_conduction_band_bottom_percent": {"Re 5d": 64, "Cl 3p": 21, "Hg 5d": 1, "the rest": 14}, "shares_of_the_highest_filled_state_percent": {"Re 5d": 51, "Cl 3p": 47, "the rest": 2}, "shares_of_the_lowest_empty_state_percent": {"Re 5d": 49, "Cl 3p": 23, "Hg 5d": 3, "the rest": 25}}, "structure": {"cell": {"a": 6.245, "b": 8.671, "c": 6.508, "beta": 95.54}, "sites": [["K", "2i", 0, 0.2595, 0], ["Hg", "1g", 0.5, 0, 0.5], ["Re", "1h", 0.5, 0.5, 0.5], ["Cl", "2m", 0.1745, 0, 0.2898], ["Cl", "2n", 0.1622, 0.5, 0.3079], ["Cl", "4o", 0.384, 0.3039, 0.718]], "relaxed_in": "r²SCAN+rVV10", "starting_structure": "a calculated one from the Alexandria database"}, "ground_state": {"method": "r²SCAN+rVV10", "program": "our DFT code", "energy_above_hull_meV_per_atom": 78, "magnetic_order": "antiferromagnetic"}, "notes_on_the_results": {"notes": ["The highest energy at which K 3p holds most of the states is −12.41 eV, and the next band begins 4.95 eV above that."]}, "run_times": {"this_property": ["Our DFT code, r²SCAN+rVV10 single point with density of states (24 atoms, 3×3×3 k-mesh, 294-point k-mesh for the density of states, spin-polarised): 2.2 min on 16 vCPUs (Intel Xeon)."]}}